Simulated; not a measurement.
{"formula": "Li3CuAt4", "space_group": "I-42m", "property": "spin–orbit splittings at the band edges", "method": {"name": "r²SCAN with spin–orbit coupling", "program": "dft", "known_error": "In our tests on 11 semiconductors with no atom heavier than tellurium, r²SCAN's split-off energies were typically 5% under the measured ones (in Carrier and Wei, arXiv:cond-mat/0403409), while its gaps are usually too narrow, and its spin splittings have had only one test against measurement (Sakano et al., arXiv:1205.3005)."}, "notes": ["The bands, and so the gap, were made self-consistent with spin–orbit coupling, with no atom moved.", "The remaining notes are on the crystal's structure and ground state.", "Nearly all the compounds of At from which the hull is built are copies of like elements' compounds, so a missing competing phase is likelier than usual.", "Spin–orbit coupling, left out unless a result names it, is strong in At. In our r²SCAN tests it raised four astatides' formation energies by 0.2 eV per At atom, lowered KAtF₄'s by as much, and narrowed the astatides' gaps by up to 0.9 eV.", "The gap in r²SCAN+rVV10 is typically 20 to 30% too narrow, by our tests.", "With spin–orbit coupling a gap in r²SCAN+rVV10 is usually too narrow, so it needn't be nearer the real one than the gap without."], "values": {"r²SCAN_gap_without_the_coupling_eV": 2.42, "r²SCAN_gap_with_the_coupling_eV": 1.92, "valence_top_at": "Γ", "conduction_bottom_at": "Γ", "valence_spin_splitting_meV": 0, "valence_spin_splitting_coefficient_α_eV_Å": "under 0.05", "conduction_spin_splitting_meV": 0, "conduction_spin_splitting_coefficient_α_eV_Å": "under 0.05"}, "structure": {"cell": {"a": 6.472, "c": 12.896}, "sites": [["Li", "2a", 0, 0, 0], ["Li", "4d", 0, 0.5, 0.25], ["Cu", "2b", 0, 0, 0.5], ["At", "8i", 0.2409, 0.2409, 0.3786]], "relaxed_in": "r²SCAN+rVV10", "starting_structure": "a guess, made by putting other elements into another crystal's structure, with its cell estimated from like compounds, by learned potentials and a fit to DFT's volumes"}, "ground_state": {"method": "r²SCAN+rVV10", "program": "dft", "energy_above_hull_meV_per_atom": 37, "magnetic_order": "none"}, "notes_on_the_results": {"notes": ["Without the coupling, the valence edge at Γ has three levels within 1.0 meV. With it, the second pair of levels there lies 5.2 meV lower than the first, and the third 862 meV lower. The closest fit to one threefold level has a split-off energy of 859 meV. That doesn't count as a value, since without the coupling another level lies 664 meV lower, and the coupling here may be strong enough to mingle the two.", "Without the coupling, the conduction edge isn't a threefold level that lies clear of the other bands, so it gets no split-off energy.", "Spins at the valence edge: the band's two branches lie within 1 meV of each other. Near Γ they have no splitting that is linear in k, or one with a coefficient under 0.05 eV Å. The fit gives about 0.010, which is too small to be resolved here.", "Spins at the conduction edge: the band's two branches lie within 1 meV of each other. Near Γ they have no splitting that is linear in k, or one with a coefficient under 0.05 eV Å. The fit gives about 0.034, which is too small to be resolved here."]}, "run_times": {"this_property": ["r²SCAN single point, 2 runs (8 atoms): 11 s (32 k-points) and 21 s (147 k-points) on 4 vCPUs (Intel Xeon).", "r²SCAN single point with band energies, 3 runs (8 atoms, 32 k-points): from 17 s (bands at 10 k-points) to 33 s (bands at 39 k-points) on 4 vCPUs (Intel Xeon), summing to 73 s.", "r²SCAN+SOC single point with band energies (8 atoms, 32 k-points, with a search for the band edges over many further k-points): 90 s on 16 vCPUs (Intel Xeon).", "Together these used 31 vCPU-minutes."]}}